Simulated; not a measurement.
{"formula": "PuRh2Si2", "space_group": "I4/mmm", "property": "surface energy and work function", "of": {"face": "(0 0 1)", "terminations": ["Pu, with Si at 1.26 Å beneath it as cut", "Si, with 2 Rh at 1.28 Å beneath it as cut"]}, "method": {"name": "r²SCAN on a slab", "program": "dft", "known_error": "In our r²SCAN tests on four faces of Fe and Ni, work functions were 0.25 to 1.0 eV too low, and Fe's mean surface energy matched measurement; other magnets' are untested."}, "notes": ["The slab was started in the crystal's magnetic order, and no other was tried at the face.", "Its f electrons can settle in other orbitals than the crystal's, which isn't checked directly. In our tests that moved a metal's surface energy by about 0.1 J/m², and made an oxide's far too high.", "The surface stress is rough: in our test on one face of a metal, it went from 0.8 to 1.9 N/m with the mesh and the thickness.", "The moments are sizes, for each element's outermost atoms, however deep those lie. Each is within a sphere whose radius is about 0.4 of its atom's shortest bond, so a change in that bond at the face changes the value by that alone.", "The cut breaks 24.5 Pu–Rh (3.24 Å), 24.5 Pu–Si (3.12 Å) and 6.1 Si–Si (2.51 Å) bonds per nm², for the two new faces together.", "The slab's two sides differ, so its energy and stress are their means, and any pair of numbers is in the order of the terminations.", "The slab is bare and stoichiometric. A learned potential (PET-OMat) chose its cut and starting positions, from which r²SCAN relaxed it, with its middle held. A reconstruction may have been missed, and no other thickness was tried.", "The values leave out spin–orbit coupling.", "The remaining notes are on the crystal's structure and ground state.", "A partly filled 5f shell has several states in r²SCAN, and a calculation can end in one that is up to 0.1 eV per atom above the lowest, with another gap and another ranking of the magnetic orders. In our tests, r²SCAN's volumes for metals with moments on plutonium ran from 6% too small to 10% too large.", "The ground state's moments on plutonium are the spins alone, without the orbital moments that spin–orbit coupling brings. The real moments on plutonium, and their order, may be quite different, and in many such metals they vanish.", "DFT can miss strong correlation in the 5f bands of plutonium, so the real states at the Fermi level may be quite different.", "r²SCAN can give a metal moments that are too large, or that the real one lacks, and can choose the wrong order."], "values": {"mean_surface_energy_J_per_m2": 1.65, "work_function_eV": [2.66, 4.66], "mean_tensile_surface_stress_averaged_over_directions_N_per_m": 0.5, "outer_atoms_move_out_from_slab_middle_A": [{"Pu": -0.1}, {"Si": -0.17}], "moment_within_spheres_of_topmost_atoms_μB": [{"Pu": 5.12}, {"Pu": 4.91}], "their_moment_within_spheres_in_the_crystal_μB": [{"Pu": 4.89}, {"Pu": 4.89}]}, "structure": {"cell": {"a": 4.041, "c": 10.152}, "sites": [["Pu", "2a", 0, 0, 0], ["Rh", "4d", 0, 0.5, 0.25], ["Si", "4e", 0, 0, 0.3762]], "relaxed_in": "r²SCAN", "starting_structure": "a calculated one from the Materials Project", "slab": {"atoms": 10, "thickness_A": 10.2, "surface_cell": {"a": 4.04, "b": 4.04, "gamma": 90.0}}}, "ground_state": {"method": "r²SCAN", "program": "dft", "energy_above_hull_meV_per_atom": 0, "magnetic_order": "antiferromagnetic"}, "run_times": {"this_property": ["The learned potential PET-OMat, first guess at the structure, which DFT may not use (10 atoms): 8 s on 4 vCPUs (AMD EPYC).", "The learned potential PET-OMat, screening and relaxations of candidate slabs, 3 runs (at most 96 atoms): from 49 s (1 face) to 3.2 min (13 faces) on 16 vCPUs (AMD EPYC), summing to 4.8 min.", "r²SCAN relaxation in a fixed cell, 3 runs (spin-polarised, cell with vacuum): from 76 s (10 atoms, 81 k-points, 4 steps) to 30 min (30 atoms, 36 k-points, 6 steps) on 16 vCPUs (AMD EPYC), summing to 48 min.", "r²SCAN single point (10 atoms, 196 k-points, spin-polarised, cell with vacuum): 4.1 min on 4 vCPUs (AMD EPYC).", "r²SCAN single point, 3 runs (10 atoms, spin-polarised): from 43 s (1,372 k-points) to 2.0 min (1,400 k-points) on 16 vCPUs (AMD EPYC), summing to 3.8 min.", "r²SCAN single point, 2 runs (spin-polarised, cell with vacuum): 33 min (30 atoms, 70 k-points) and 37 min (40 atoms, 56 k-points) on 32 vCPUs.", "r²SCAN single point, with its SCF unconverged, 2 runs (spin-polarised, cell with vacuum): 19 min (30 atoms, 70 k-points) and 28 min (40 atoms, 56 k-points) on 16 vCPUs (AMD EPYC).", "r²SCAN relaxation in a fixed cell, with its SCF unconverged, 2 runs (60 atoms, 18 k-points, spin-polarised, cell with vacuum): 67 min to 2.3 h each on 16 vCPUs (AMD EPYC).", "r²SCAN relaxation in a fixed cell, out of memory (60 atoms, 18 k-points, spin-polarised, cell with vacuum): 7 s on 32 vCPUs (AMD EPYC).", "Together these used 120 vCPU-hours.", "These runs were for 4 cuts of its faces together."]}}